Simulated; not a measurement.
{"material": "amorphous Sb₁₉Ge₁₂Te₃₈Se₃₁", "nominal_atomic_percent": {"Ge": 12.0, "Sb": 19.0, "Se": 31.0, "Te": 38.0}, "how_its_cells_were_made": "A learned potential (a NEP) cooled 6 melts of about 100 atoms (starting temperature 1200 K) at 0.7 K/ps, under 0.3 GPa, and another, PET-MAD, annealed them. VASP, in r²SCAN+rVV10 without spin, then relaxed each glass's atoms and volume at 0 K. The melts were cooled under a load, which was chosen to bring six trial glasses near their measured densities. So fast a quench leaves more disorder than a real glass has, and the composition may really crystallise or unmix.", "cell": "Number 3 of 6. One cell's values scatter about the glass's.", "atoms_in_the_cell": {"Ge": 12, "Sb": 18, "Se": 30, "Te": 37}, "structure": {"method": "A learned potential's quench, last relaxed in r²SCAN+rVV10 by our DFT code.", "cubic_cell_side_angstrom": 14.758, "positions_angstrom": {"Ge": [[4.84, 3.03, 14.59], [7.41, 4.85, 0.04], [12.54, 5.74, 1.1], [4.34, 9.41, 8.5], [9.61, 12.22, 4.72], [1.49, 0.43, 4.97], [1.25, 7.3, 7.98], [7.58, 10.83, 12.72], [6.89, 1.08, 8.45], [1.17, 10.85, 9.42], [9.62, 1.39, 10.98], [4.06, 13.4, 3.45]], "Sb": [[0.68, 0.63, 9.82], [10.46, 12.7, 1.12], [0.06, 11.97, 1.8], [1.2, 8.4, 1.04], [9.23, 7.72, 14.43], [7.86, 4.92, 7.33], [12.55, 8.71, 3.16], [12.59, 14.67, 3.58], [13.79, 11.74, 12.25], [13.2, 5.68, 6.27], [6.43, 6.55, 4.56], [12.04, 3.25, 9.28], [9.14, 13.18, 8.08], [4.06, 2.69, 11.05], [7.35, 7.29, 10.07], [5.12, 12.07, 0.39], [4.49, 7.54, 14.34], [8.75, 9.16, 6.04]], "Se": [[13.2, 12.12, 3.83], [9.0, 6.68, 5.17], [7.28, 6.91, 1.23], [5.61, 6.21, 6.99], [12.41, 14.49, 0.98], [5.6, 4.86, 13.19], [5.78, 12.07, 12.11], [9.68, 10.11, 3.65], [8.73, 0.76, 7.0], [11.13, 4.18, 6.94], [6.75, 2.92, 1.27], [12.19, 3.39, 1.42], [7.18, 8.39, 12.45], [9.31, 13.94, 3.13], [0.05, 0.63, 6.79], [10.73, 6.99, 2.06], [7.66, 12.09, 6.11], [1.01, 9.91, 3.16], [3.46, 11.29, 9.73], [14.46, 12.68, 9.51], [6.37, 9.14, 4.81], [4.73, 1.19, 13.15], [7.52, 0.28, 10.66], [9.44, 5.12, 13.71], [7.64, 3.28, 5.24], [9.57, 3.57, 10.04], [14.2, 6.56, 2.64], [5.23, 11.45, 2.99], [2.26, 12.96, 4.96], [6.0, 3.23, 8.36]], "Te": [[12.08, 8.29, 5.92], [3.21, 7.38, 9.72], [11.43, 12.65, 6.53], [2.54, 3.44, 1.01], [4.79, 14.39, 7.67], [10.33, 1.47, 13.48], [12.75, 3.37, 12.66], [0.26, 0.7, 12.75], [11.67, 0.39, 9.62], [2.09, 6.61, 13.03], [6.9, 9.77, 8.86], [3.49, 14.67, 10.32], [9.24, 3.71, 3.33], [10.02, 11.48, 11.91], [3.68, 9.67, 5.97], [3.09, 10.12, 14.16], [12.86, 6.08, 13.28], [7.81, 10.49, 0.55], [0.13, 9.34, 11.27], [0.84, 3.45, 6.58], [10.5, 10.08, 9.52], [0.95, 9.78, 6.99], [1.84, 6.1, 5.79], [1.76, 3.81, 12.57], [10.16, 7.35, 9.75], [13.72, 6.58, 8.97], [5.69, 0.27, 4.71], [8.72, 13.9, 14.02], [1.4, 3.59, 9.5], [11.97, 3.36, 4.0], [3.43, 14.37, 1.18], [0.29, 1.21, 2.83], [13.34, 10.23, 0.09], [3.57, 2.12, 5.37], [3.54, 4.36, 3.38], [3.62, 7.31, 2.31], [1.41, 12.95, 13.16]]}}, "density": {"method": "The volume that VASP's r²SCAN+rVV10 gave after the learned potential's quench.", "known_error": "It was about 4% under the measured density in 32 chalcogenide glasses and films.", "g_per_cm3": 5.25}, "thermal_conductivity": {"method": "Calculated by the harmonic theory of Allen and Feldman, in r²SCAN+rVV10 without spin, by our plane-wave PAW DFT code. That relaxed the cell's atoms again at its volume, to 0.003 eV/Å, and found its force constants by perturbation theory, at 300 eV and Γ. They were interpolated to 4×4×4 wavevectors, with the long-ranged forces of the Born charges. A mode's diffusivity sums its couplings to the others by the heat flux, and we gave that sum's delta function a Gaussian's standard deviation of 0.32 meV, which is four spacings of the lower half of the modes. The modes have Bose–Einstein statistics, and the structure is frozen at every temperature. Anharmonicity, the long free paths of sound waves, any electrons' heat and a film's interfaces are left out.", "known_error": "It usually reads low, and it failed its check on changes. For about 35 chalcogenide glasses and films at room temperature, it gave a median of about 0.75 of the measured value, and 0.6 to 1.15 for eight in ten. Most bulk selenides read about 0.7, as did Ge₂Sb₂Te₅, the best-measured film, while one laboratory's films and two Te-rich glasses mostly read high. It followed the changes among bulk Ge–Ga–Se glasses, but among like tellurides it did worse than assuming none. Other temperatures are unchecked, and many such glasses soften or crystallise below 600 K.", "cautions": ["Some of these results are doubtful; see the notes after them."], "at_300_k_w_per_m_k": 0.149, "along_x_y_and_z_at_300_k_w_per_m_k": [0.129, 0.159, 0.158], "by_temperature_w_per_m_k": {"100 K": 0.139, "150 K": 0.145, "200 K": 0.147, "250 K": 0.148, "300 K": 0.149, "400 K": 0.149, "500 K": 0.149, "600 K": 0.15}, "notes_on_the_results": {"cautions": ["In this cell, some interpolated modes away from Γ are imaginary, and are left out."]}}, "dielectric_response": {"method": "Perturbation theory in r²SCAN+rVV10 by our DFT code, on one shifted k-point, with the ions' part from the harmonic modes at Γ. One soft mode can dominate that part in a cell.", "known_error": "These weren't checked against measurements, and defect levels in a quenched cell's gap can inflate them. In 99 chalcogenide cells the electronic constant was a median 6% above that of a method in VASP, and the static one 9%. In this cell, the program warned that the k-points may be too few for this response.", "electronic_dielectric_constant": 13.3, "static_dielectric_constant": 32.6, "mean_born_charges_e": {"Ge": 2.45, "Sb": 3.39, "Se": -1.95, "Te": -0.86}}, "run_times": ["r²SCAN+rVV10 relaxation, perturbation theory with a field and Allen–Feldman sums in our DFT code (97 atoms): 807 s on 16 vCPUs (AMD EPYC)."]}